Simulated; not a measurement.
{"what": "The least recoil energy that knocks N off a surface, as in sputtering and in the ion step of plasma atomic layer etching", "surface": "bare ZrN(100)", "kick": "It's given to the N atom, along the outward normal.", "series": "Other records change the material, its ending, the modifier, its coverage, the kicked atoms or the angle.", "method": "Born–Oppenheimer molecular dynamics in plane-wave PAW DFT, with r²SCAN in VASP, a cutoff of 400 eV and no dipole correction. It has a shifted 2×2 mesh, Gaussian smearing of 0.2 eV, whose free energy it follows, and the PAW files N and Zr_sv.", "search": "The kicked atoms are given one common velocity, and the rest start still, at 0 K. Velocity Verlet moves them on VASP's forces, with no thermostat and a time step that keeps each move under about 0.1 Å. As bonds stretch, the electrons are solved again from spin-polarised starts, and a lower state is taken. A trial near the threshold then goes back to about where that state became the lower. The energy that it still gains is added to the outward motion of the kicked atoms and their ligands. A trial ends once the leading atom has turned back, or has come clear, with whatever it carries, by 2.5 Å more than the covalent radii's sum and at least 4 Å, or by 0.8 Å less once it's over the whole slab and pulled by under 0.2 eV/Å. One that does neither in 1.6 ps or 700 steps, or that nears the slab's next image, counts as not leaving. One that is clear counts as leaving if it has energy to spare. That is its kinetic energy along the normal, less the binding that remains and the numerical drift of the total energy, of which a hot molecule, or one with atoms that weren't kicked, is charged only its rise's share. The binding comes from the slab and the fragment calculated apart, each neutral and as it stands. Kicks are tried until one that takes it off and one that doesn't lie within 6%. That assumes that a stronger kick never does less, which can fail where the atom runs into others or can take them with it. Where that seemed likely, a weaker kick was tried too.", "limits": "This is one site and one direction, and counts only the first flight. What leaves is taken to be neutral, and the electrons stay in their lowest state that was found. Their total spin is free to change, which a real flight may be too quick for, and would then cost more. There are no vibrations, which would spread the threshold, and no spin–orbit coupling, which would lower it for a heavy open-shell atom. It isn't the ion energy at which sputtering begins, since an ion passes on only part of its energy, and that has to be turned outwards.", "check_against_measurements": "Three thresholds in r²SCAN were checked against electron-beam damage. A threshold's largest part is the energy to free an atom, which was checked by 24 elements' cohesive energies, without zero-point or spin–orbit terms. In r²SCAN those are a mean of 0.36 eV (6%) off, and the differences between elements 0.51 eV (25%), of which 94% have the right sign. The three thresholds meet the marks that were set beforehand, and those differences miss theirs, of 20%. Neither check has a surface of this sort, so it's unchecked.", "slab": "Zr₃₂N₃₂, over 84 Å². The slab was cut from the bulk crystal, with 4 atomic layers. The lowest 2 are held at the bulk's places. Its lattice is r²SCAN+rVV10's, from our DFT code. Its free atoms were relaxed in r²SCAN in VASP, to a largest force of 0.03 eV/Å.", "threshold_in_r²SCAN": {"eV": 9.03, "between_eV": [8.789, 9.272], "found": "as the middle of those two kicks, to within 2.7%", "the_N_leaves_just_above_it_as": "N", "ratio_to_the_frozen_removal_energy": 1.08}, "the_kicked_atoms": {"about": "In r²SCAN, before the kick. Bonds are judged by distance, up to 1.25 times the covalent radii's sum, but none is counted between a compound's cations, and only one for an H on a non-metal. Bader's charges scatter by about 0.1 e between like atoms.", "kicked_mass_Da": 14.0, "depth_of_the_N_under_the_highest_atom_Å": 0.0, "bonds_to_the_rest_Å": {"N–Zr": [2.29, 2.29, 2.29, 2.29, 2.34]}, "Bader_charges_e": {"the_kicked_N": -1.91, "mean_of_the_atoms_that_hold_it": {"Zr": 1.95}}}, "frozen_removal_energy": {"about": "The energy to take the kicked atoms far away with every atom frozen, theirs and the slab's, as single points on the r²SCAN structure. The slab and the free atoms are each neutral, and each the lowest that a few starting spins led to. The other methods start from r²SCAN's electronic states, and only rVV10 has long-range dispersion. Nothing relaxes, so it's more than a desorption energy.", "eV": {"r²SCAN": 8.38, "r²SCAN+rVV10": 8.5, "PBEsol": 9.02, "RPBE": 7.99}, "the_methods": "agree that it costs energy", "spread_eV": 1.03, "spread_%_of_r²SCAN's": 12.3, "moments_in_r²SCAN_μB": {"free N": 3, "the slab that is left": 0.0}}, "trials_in_r²SCAN": [{"kick_eV": 8.789, "outcome": "the N turned back", "after_fs": 144, "steps_calculated": 68, "highest_rise_Å": 3.41, "gained_by_changes_of_spin_state_eV": 0.01, "drift_of_the_total_energy_%_of_the_kick": 0.2}, {"kick_eV": 9.272, "outcome": "N leaves", "after_fs": 66, "steps_calculated": 42, "highest_rise_Å": 3.65, "kinetic_energy_along_the_normal_eV": 0.53, "binding_that_remains_eV": 0.29, "spare_eV": 0.13, "gained_by_changes_of_spin_state_eV": 0.35, "drift_of_the_total_energy_%_of_the_kick": 1.2}, {"kick_eV": 12.03, "outcome": "N leaves", "after_fs": 44, "steps_calculated": 44, "highest_rise_Å": 3.93, "kinetic_energy_along_the_normal_eV": 3.51, "binding_that_remains_eV": 0.22, "spare_eV": 3.25, "gained_by_changes_of_spin_state_eV": 0.03, "drift_of_the_total_energy_%_of_the_kick": 0.3}], "least_energy_of_a_particle_that_could_give_the_kick": {"about": "By the kinematics of one elastic head-on collision, from the r²SCAN threshold. They hold only for one direct hit from behind the atom, as by an electron that has crossed a thin foil, and aren't thresholds for a plasma's ions.", "an_ion_eV": {"He": 13.1, "Ne": 9.33, "Ar": 11.7, "Kr": 18.4, "Xe": 25.9}, "an_electron_keV": 54.7}, "tests_of_the_method": {"The frozen removal energy in r²SCAN on a shifted 4×4 mesh": {"eV": 8.59, "difference_eV": 0.22, "difference_%": 2.6}}, "structure": {"about": "In Å, with atoms counted from 0.", "cell": [[9.154, 0.0, 0.0], [0.0, 9.154, 0.0], [0.0, 0.0, 20.9]], "symbols": ["Zr", "Zr", "Zr", "Zr", "Zr", "Zr", "Zr", "Zr", "N", "N", "N", "N", "N", "N", "N", "N", "Zr", "Zr", "Zr", "Zr", "Zr", "Zr", "Zr", "Zr", "N", "N", "N", "N", "N", "N", "N", "N", "Zr", "Zr", "Zr", "Zr", "Zr", "Zr", "Zr", "Zr", "N", "N", "N", "N", "N", "N", "N", "N", "Zr", "Zr", "Zr", "Zr", "Zr", "Zr", "Zr", "Zr", "N", "N", "N", "N", "N", "N", "N", "N"], "positions": [[2.289, 4.577, 2.0], [4.577, 6.866, 2.0], [2.289, 0.0, 2.0], [4.577, 2.289, 2.0], [6.866, 4.577, 2.0], [0.0, 6.866, 2.0], [6.866, 0.0, 2.0], [0.0, 2.289, 2.0], [4.577, 4.577, 2.0], [6.866, 6.866, 2.0], [4.577, 0.0, 2.0], [6.866, 2.289, 2.0], [0.0, 4.577, 2.0], [2.289, 6.866, 2.0], [0.0, 0.0, 2.0], [2.289, 2.289, 2.0], [4.577, 4.577, 4.289], [6.866, 6.866, 4.289], [4.577, 0.0, 4.289], [6.866, 2.289, 4.289], [0.0, 4.577, 4.289], [2.289, 6.866, 4.289], [0.0, 0.0, 4.289], [2.289, 2.289, 4.289], [6.866, 4.577, 4.289], [0.0, 6.866, 4.289], [6.866, 0.0, 4.289], [0.0, 2.289, 4.289], [2.289, 4.577, 4.289], [4.577, 6.866, 4.289], [2.289, 0.0, 4.289], [4.577, 2.289, 4.289], [6.866, 4.577, 6.612], [0.0, 6.866, 6.612], [6.866, 0.0, 6.612], [0.0, 2.289, 6.612], [2.288, 4.577, 6.612], [4.577, 6.866, 6.612], [2.289, 0.0, 6.612], [4.577, 2.289, 6.612], [0.0, 4.577, 6.611], [2.288, 6.866, 6.611], [0.0, 0.0, 6.611], [2.288, 2.288, 6.611], [4.577, 4.577, 6.611], [6.866, 6.866, 6.611], [4.577, 0.0, 6.611], [6.866, 2.288, 6.611], [0.0, 4.577, 8.817], [2.289, 6.866, 8.817], [0.0, 0.0, 8.817], [2.289, 2.289, 8.817], [4.577, 4.577, 8.817], [6.866, 6.866, 8.817], [4.577, 0.0, 8.817], [6.866, 2.289, 8.817], [2.289, 4.577, 8.953], [4.577, 6.866, 8.953], [2.289, 0.0, 8.953], [4.577, 2.289, 8.953], [6.866, 4.577, 8.953], [0.0, 6.866, 8.953], [6.866, 0.0, 8.953], [0.0, 2.289, 8.953]], "held_atoms": [0, 1, 2, 3, 4, 5, 6, 7, 8, 9, 10, 11, 12, 13, 14, 15, 16, 17, 18, 19, 20, 21, 22, 23, 24, 25, 26, 27, 28, 29, 30, 31], "kicked_atoms": [56], "direction_of_the_kick": [0, 0, 1], "moves_of_over_0.2_Å_by_the_end_of_the_trial_at_9.272_eV": {"N 56": [0.0, 0.0, 3.65]}}, "run_times": ["r²SCAN relaxation in VASP (64 atoms): 1,391 s on 32 vCPUs (AMD EPYC).", "single point in VASP (r²SCAN), 6 runs (63 to 64 atoms): 192 to 869 s each on 32 vCPUs (AMD EPYC, Intel Xeon).", "single points of a free atom or molecule in VASP, in several spin states (r²SCAN) (1 atoms): 18 s on 16 vCPUs (AMD EPYC).", "a leg of a r²SCAN trajectory in VASP, 7 runs (64 atoms): 1,452 to 5,965 s each on 32 vCPUs (AMD EPYC, Intel Xeon).", "single points in VASP (r²SCAN, r²SCAN+rVV10, PBEsol, RPBE), 2 runs (63 to 64 atoms): 423 to 597 s each on 32 vCPUs (AMD EPYC).", "single points of a free atom or molecule in VASP, in several spin states (r²SCAN, r²SCAN+rVV10, PBEsol, RPBE) (1 atoms): 28 s on 16 vCPUs (AMD EPYC).", "r²SCAN single point in VASP, with Bader's charges by critic2 (64 atoms): 513 s on 32 vCPUs (AMD EPYC)."]}